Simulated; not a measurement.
{"formula": "BaSrAs6", "space_group": "Cm", "property": "Seebeck coefficient against doping and temperature", "of": {"carriers": "electrons"}, "method": {"name": "Boltzmann equation at a constant relaxation time, on r²SCAN's bands with spin–orbit coupling and without rVV10", "program": "The DFT code and BoltzTraP2 26.3.1", "known_error": "In our tests on six undoped semimetals at 300 K, it had the wrong sign in four, and missed the measured coefficients by 9 to 177 μV/K. In later tests with the DFT code on ScAs and WSi₂, whose bands overlap by over 1 eV, it had the right signs, and missed their small coefficients by up to 7 μV/K. Our only test on a doped crystal whose bands overlap by over 0.1 eV in r²SCAN was Cu₃SbSe₄, which is really a semiconductor, and there it missed measured coefficients by up to 340 μV/K."}, "notes": ["BoltzTraP2 interpolated the bands from 748 k-points that symmetry leaves distinct, and misses further points near the edges by about 1 meV.", "Each mass is that of one parabolic band with as many electrons and the same conductivity or Seebeck coefficient. Those are of the electrons alone, and count the undoped crystal's own among them.", "The values without an axis are for grains of all orientations side by side. In so low a symmetry the axes are the conductivity's principal ones, which are found anew at each doping and temperature.", "While one sign of carrier conducts, the coefficient depends on how the relaxation time changes with energy, and not on its length. The second set of values has scattering in proportion to the density of states, which in doped crystals missed measurements by more, nearly always falling short, and sometimes had the wrong sign. Among undoped semimetals it had the measured sign in CoSi, NbP, NbAs, TaAs and ScAs, but on r²SCAN's bands not in Fe₂VAl.", "Doping only moves the Fermi level in the static crystal's bands, which is crude at 10²¹ per cm³. Phonon drag and polarons are left out, and whether the crystal can be so doped or so heated isn't calculated."], "caution": "Some of these results are doubtful; see the notes after them.", "structure": {"cell": {"a": 9.909, "b": 7.727, "c": 5.959, "beta": 112.95}, "sites": [["Ba", "2a", 0, 0, 0], ["Sr", "2a", 0.3268, 0, 0.6703], ["As", "2a", 0.664, 0, 0.1252], ["As", "2a", 0.6623, 0, 0.5406], ["As", "4b", 0.0244, 0.2366, 0.5279], ["As", "4b", 0.3027, 0.2302, 0.152]], "relaxed_in": "r²SCAN+rVV10", "starting_structure": "a calculated one from the Open Quantum Materials Database"}, "values": {"net_doping_per_cm3": [1e+18, 1e+19, 1e+20, 1e+21], "seebeck_coefficient_microvolt_per_K": {"300 K": [12, 10, -14, -40], "600 K": [2, 0, -28, -70], "900 K": [-11, -14, -38, -93]}, "seebeck_coefficient_with_scattering_by_density_of_states_microvolt_per_K": {"300 K": [12, 10, -17, 11], "600 K": [15, 13, -7, 4], "900 K": [22, 21, 9, -6]}, "seebeck_coefficient_by_axis_microvolt_per_K": {"best conducting": {"300 K": [20, 19, -3, -46], "600 K": [16, 14, -13, -75], "900 K": [4, 1, -24, -94]}, "second": {"300 K": [2, -1, -25, -35], "600 K": [0, -3, -37, -72], "900 K": [2, -2, -36, -106]}, "third": {"300 K": [-17, -19, -42, -24], "600 K": [-74, -74, -77, -47], "900 K": [-121, -120, -109, -63]}}, "conductivity_over_relaxation_time_1e18_per_ohm_m_s": {"300 K": [17, 16, 16, 64], "600 K": [20, 20, 20, 63], "900 K": [25, 25, 25, 61]}, "conductivity_over_relaxation_time_by_axis_1e18_per_ohm_m_s": {"best conducting": {"300 K": [32, 32, 30, 120], "600 K": [38, 38, 38, 110], "900 K": [47, 47, 47, 110]}, "second": {"300 K": [13, 13, 13, 49], "600 K": [15, 15, 16, 49], "900 K": [18, 18, 19, 49]}, "third": {"300 K": [4.9, 4.9, 5.6, 29], "600 K": [6.5, 6.6, 7.8, 27], "900 K": [8.5, 8.6, 10, 25]}}, "undoped_seebeck_coefficient_microvolt_per_K": {"300 K": 12, "600 K": 3, "900 K": -11}, "undoped_seebeck_coefficient_with_scattering_by_density_of_states_microvolt_per_K": {"300 K": 12, "600 K": 15, "900 K": 22}, "undoped_seebeck_coefficient_by_axis_microvolt_per_K": {"best conducting": {"300 K": 21, "600 K": 16, "900 K": 4}, "second": {"300 K": 2, "600 K": 1, "900 K": 2}, "third": {"300 K": -17, "600 K": -74, "900 K": -121}}, "undoped_conductivity_over_relaxation_time_1e18_per_ohm_m_s": {"300 K": 17, "600 K": 20, "900 K": 25}, "undoped_conductivity_over_relaxation_time_by_axis_1e18_per_ohm_m_s": {"best conducting": {"300 K": 32, "600 K": 38, "900 K": 47}, "second": {"300 K": 13, "600 K": 15, "900 K": 18}, "third": {"300 K": 4.9, "600 K": 6.4, "900 K": 8.4}}, "undoped_carriers_of_each_sign_per_cm3": {"300 K": 8.3e+19, "600 K": 1.1e+20, "900 K": 1.5e+20}, "fermi_level_above_the_conduction_band_bottom_eV": {"300 K": [0.12, 0.12, 0.16, 0.43], "600 K": [0.12, 0.12, 0.16, 0.41], "900 K": [0.11, 0.12, 0.15, 0.39]}, "conductivity_mass_in_electron_masses": {"300 K": [0.29, 0.29, 0.3, 0.44], "600 K": [0.32, 0.32, 0.33, 0.45], "900 K": [0.36, 0.36, 0.37, 0.47]}, "seebeck_mass_in_electron_masses": {"300 K": [0.58, 0.59, 0.63, 1.3], "600 K": [0.66, 0.66, 0.69, 1.2], "900 K": [0.78, 0.78, 0.81, 1.2]}, "highest_power_factor_over_relaxation_time_1e10_W_per_m_K2_s": {"300 K": 10, "600 K": 31, "900 K": 53}, "doping_at_that_power_factor_per_cm3": {"300 K": 1e+21, "600 K": 1e+21, "900 K": 1e+21}, "seebeck_coefficient_at_that_power_factor_microvolt_per_K": {"300 K": -40, "600 K": -70, "900 K": -93}, "overlap_of_these_bands_eV": 0.21}, "ground_state": {"method": "r²SCAN+rVV10", "program": "dft", "energy_above_hull_meV_per_atom": 8, "magnetic_order": "none"}, "notes_on_the_results": {"notes": ["The undoped crystal's own electrons and holes change the coefficient by 10 μV/K or more up to 10²⁰ per cm³ at 300 K, up to 10²⁰ at 600 K and up to 10²⁰ at 900 K, and the second set's often at heavier doping and lower temperature too. Those values, of which some even have their sign reversed, hang on the overlap, and on giving electrons and holes the same relaxation time. r²SCAN can close a real gap. HSE06 gives these bands a gap of 0.03 eV.", "The bands have an overlap of 0.21 eV, against an overlap of 0.20 eV without spin–orbit coupling. A narrow gap or an overlap can change much with the method, and these results with it.", "Within 0.3 eV of their bottom, the conduction bands have minima at a point near k = (0.87, 0, 0.11) (2 valleys) and at a point near k = (0.17, 0, 0.46) (2 valleys, 0.10 eV higher). Here k is in the reciprocal axes of the conventional cell. Valleys with a barrier of under 15 meV between them count as one.", "If the real crystal has a gap, even HSE06 may leave it too narrow or closed, since the structure was relaxed without one, which can move the bonds that set it.", "The undoped values hang on the overlap, and the coefficient above all on the assumption that electrons and holes have the same relaxation time. At 900 K the two sets disagree even in its sign, so the bands alone don't settle it.", "The highest power factor is sought among the dopings of 10¹⁷ to 10²¹ per cm³ that give the coefficient the carriers' own sign, and leave the Fermi level within 0.5 eV of the overlap. At 300, 600 and 900 K it is still rising at one of those limits. At 300, 600 and 900 K its coefficient is under 100 μV/K in size, so the carriers' own conduction of heat would leave a poor thermoelectric."]}, "run_times": {"this_property": ["r²SCAN single point (8 atoms, 48 k-points): 10 s on 4 vCPUs (AMD EPYC).", "r²SCAN single point (8 atoms, 441 k-points): 16 s on 16 vCPUs (AMD EPYC).", "r²SCAN single point with band energies (8 atoms, 245 k-points, bands at 303 k-points): 28 s on 16 vCPUs (AMD EPYC).", "r²SCAN single point with band energies, 2 runs (8 atoms, 245 k-points): 31 s (bands at 32 k-points) and 31 s (bands at 41 k-points) on 4 vCPUs (AMD EPYC).", "r²SCAN+SOC single point with band energies, 4 runs (8 atoms, 288 k-points): from 54 s (bands at 54 k-points) to 93 s (bands at 257 k-points) on 16 vCPUs (AMD EPYC), summing to 5.4 min.", "BoltzTraP2, band interpolation and Boltzmann transport (8 atoms, 12 bands, 748 irreducible k-points): 29 s on 4 vCPUs (Intel Xeon).", "BoltzTraP2, band interpolation and search for valleys (8 atoms, 12 bands, 748 irreducible k-points): 25 s on 4 vCPUs (Intel Xeon).", "Together these used 1.8 vCPU-hours."]}}